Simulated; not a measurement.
{"formula": "Co21Sn2B6", "space_group": "Fm-3m", "property": "Bader charges", "method": {"name": "r²SCAN, with Bader's analysis of the density", "program": "our DFT code", "known_error": "In our tests on over 100 crystals, our DFT code's and VASP's mean charges of an element differed by 0.01 e in the median, and by about 0.3 e at most, in perchlorates, where our DFT code's match a calculation with all the electrons."}, "notes": ["Sites are numbered by element in the order of the structure's list, and are given only where an element's atoms differ by 0.05 e or more.", "A Bader charge is not an oxidation state: in a salt it's usually smaller, and in an alloy it also counts how the atoms share the space.", "Our own script averages the atoms' charges, and gives any maximum of the density on a bond between two like atoms of a non-metal or metalloid to those atoms.", "Electrons between the atoms, as in an electride, count as an atom's unless the density has a maximum there.", "The values leave out spin–orbit coupling.", "The remaining notes are on the crystal's structure and ground state.", "r²SCAN puts the magnetic metals Cr, Fe and Co too low in energy beside many of their compounds, so one that has been made can seem unstable, most of all where that element is among its competing phases. r²SCAN puts grey tin, the reference for Sn, about 0.1 eV per atom too far below white tin, the metal (against the real difference in Mehl et al., arXiv:2010.07168). So a metal's formation energy can be about 0.1 eV too high for each Sn atom, as our fit to measured intermetallics also finds, with a wide scatter. That changes its energy above the hull only where elemental Sn is a competing phase.", "r²SCAN can give a metal moments that are too large, or that the real one lacks, and can choose the wrong order."], "values": {"mean_charges_e": {"Co": 0.08, "Sn": 0.63, "B": -0.51}, "charges_of_unlike_sites_e": {"Co1": 0.28, "Co2": 0.03, "Co3": 0.1}, "mean_basin_volumes_Å3": {"Co": 10.3, "Sn": 14.8, "B": 7.5}}, "structure": {"cell": {"a": 10.514}, "sites": [["Co", "4a", 0, 0, 0], ["Co", "32f", 0.3856, 0.3856, 0.3856], ["Co", "48h", 0, 0.1704, 0.1704], ["Sn", "8c", 0.25, 0.25, 0.25], ["B", "24e", 0.2737, 0, 0]], "relaxed_in": "r²SCAN", "starting_structure": "a calculated one from the Materials Project"}, "ground_state": {"method": "r²SCAN", "program": "our DFT code", "energy_above_hull_meV_per_atom": 39, "magnetic_order": "ferromagnetic"}, "run_times": {"this_property": ["Our DFT code, r²SCAN single point with Bader charges (29 atoms, 7×7×7 k-mesh, spin-polarised): 81 s on 16 vCPUs (AMD EPYC)."]}}